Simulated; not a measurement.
{"formula": "SiSCl", "space_group": "P-1", "property": "band gap", "method": {"name": "HSE06, without phonons or spin–orbit coupling, but for the values that name the coupling", "program": "dft", "known_error": "In our tests on 150 semiconductors to which it gave 1 to 4 eV, HSE06 missed the measured gap by 0.3 eV on average, and was up to about 1 eV too narrow in ionic ones."}, "notes": ["Coordinates of k are in the reciprocal axes of the conventional cell."], "structure": {"cell": {"a": 4.53, "b": 6.275, "c": 6.008, "alpha": 74.28, "beta": 82.98, "gamma": 73.12}, "sites": [["Si", "2i", 0.2337, 0.4405, 0.0913], ["S", "2i", 0.3913, 0.725, 0.11], ["Cl", "2i", 0.1658, 0.2301, 0.4075]], "relaxed_in": "r²SCAN+rVV10", "starting_structure": "a calculated one from the Alexandria database"}, "values": {"band_gap_eV": 3.39, "gap_type": "indirect", "valence_top_at": "zone-boundary point k = (0.5, 0.5, 0)", "conduction_bottom_at": "zone-boundary point k = (0, 0.5, 0)", "least_direct_gap_eV": 4.24, "least_direct_gap_at": "zone-boundary point k = (0, 0.5, 0)", "band_gap_with_spin_orbit_eV": 3.39}, "ground_state": {"method": "r²SCAN+rVV10", "program": "dft", "energy_above_hull_meV_per_atom": 45, "band_gap_eV": 2.73, "magnetic_order": "none"}, "notes_on_the_results": {"notes": ["Spin–orbit coupling doesn't change the gap in r²SCAN on this structure, and so is taken not to change HSE06's."]}, "run_times": {"this_property": ["HSE06 single point with band energies (6 atoms, 75 k-points, bands at 6 k-points): 10 s on 16 vCPUs (Intel Xeon).", "r²SCAN single point, 2 runs (6 atoms): 8 s (72 k-points) and 16 s (270 k-points) on 4 vCPUs (Intel Xeon).", "r²SCAN single point with band energies (6 atoms, 72 k-points, bands at 213 k-points): 6 s on 16 vCPUs (Intel Xeon).", "r²SCAN single point with band energies (6 atoms, 72 k-points, bands at 29 k-points): 10 s on 4 vCPUs (Intel Xeon).", "r²SCAN+SOC single point with band energies (6 atoms, 72 k-points, with a search for the band edges over many further k-points): 7 s on 16 vCPUs (Intel Xeon).", "Together these used 8.4 vCPU-minutes.", "Of these, the runs added for a study of the band edges with spin–orbit coupling (methods run: r²SCAN, r²SCAN+SOC) used 5.7 vCPU-minutes.", "A calculation may also rest on runs that weren't added for it."]}}